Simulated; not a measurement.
{"formula": "C8H24Cl2N4", "space_group": "P2_1/c", "property": "spin–orbit splittings at the band edges", "method": {"name": "r²SCAN with spin–orbit coupling", "program": "dft", "known_error": "In our tests on 11 semiconductors with no atom heavier than tellurium, r²SCAN's split-off energies were typically 5% under the measured ones (in Carrier and Wei, arXiv:cond-mat/0403409), while its gaps are usually too narrow, and its spin splittings have had only one test against measurement (Sakano et al., arXiv:1205.3005)."}, "notes": ["The bands, and so the gap, were made self-consistent with spin–orbit coupling, with no atom moved.", "The crystal has an inversion, which with time reversal keeps every level twofold, so no band's spins are split.", "Coordinates of k are in the reciprocal axes of the conventional cell.", "The remaining notes are on the crystal's structure and ground state.", "In a crystal of molecules, the gap in r²SCAN+rVV10 was typically 35 to 45% narrower than by G₀W₀ in our tests."], "structure": {"cell": {"a": 5.333, "b": 11.637, "c": 10.431, "beta": 91.21}, "sites": [["C", "4e", 0, 0.018, 0.2029], ["C", "4e", 0.0686, 0.0096, 0.4376], ["C", "4e", 0.1352, 0.2252, 0.1945], ["C", "4e", 0.2172, 0.101, 0.182], ["H", "4e", -0.0057, 0.2456, 0.1203], ["H", "4e", 0.0546, 0.2419, 0.288], ["H", "4e", 0.0668, 0.5691, 0.6838], ["H", "4e", 0.1509, 0.5362, 0.3671], ["H", "4e", 0.1898, 0.0858, 0.4471], ["H", "4e", 0.1914, 0.564, 0.9201], ["H", "4e", 0.2115, 0.5936, 0.1565], ["H", "4e", 0.2824, 0.1078, 0.6732], ["H", "4e", 0.2904, 0.0861, 0.0862], ["H", "4e", 0.3711, 0.0831, 0.2504], ["H", "4e", 0.4481, 0.2143, 0.5983], ["H", "4e", 0.4684, 0.2015, 0.7597], ["N", "4e", 0.1119, 0.5197, 0.1693], ["N", "4e", 0.3492, 0.1942, 0.68], ["Cl", "4e", 0.3535, 0.7319, 0.5634]], "relaxed_in": "r²SCAN+rVV10", "starting_structure": "a measured one from the Crystallography Open Database"}, "values": {"r²SCAN_gap_without_the_coupling_eV": 5.8, "r²SCAN_gap_with_the_coupling_eV": 5.8, "valence_top_at": "near k = (0.5, 0.17, 0)", "conduction_bottom_at": "zone-boundary point k = (0.5, 0, 0)", "valence_spin_splitting_meV": 0, "valence_spin_splitting_coefficient_α_eV_Å": 0, "conduction_spin_splitting_meV": 0, "conduction_spin_splitting_coefficient_α_eV_Å": 0}, "ground_state": {"method": "r²SCAN+rVV10", "program": "dft", "energy_above_hull_meV_per_atom": 87, "magnetic_order": "none"}, "notes_on_the_results": {"notes": ["Without the coupling, neither edge is a threefold level that lies clear of the other bands, so no split-off energy is given.", "The remaining notes are on the crystal's structure and ground state.", "Its volume ends 5% smaller than in the measured structure from which it began. The calculation leaves out thermal and zero-point expansion."]}, "run_times": {"this_property": ["r²SCAN single point, 2 runs (76 atoms): 8 s (20 k-points) and 41 s (72 k-points) on 16 vCPUs (Intel Xeon).", "r²SCAN single point with band energies, 3 runs (76 atoms, 20 k-points): from 12 s (bands at 27 k-points) to 30 s (bands at 61 k-points) on 16 vCPUs (Intel Xeon), summing to 55 s.", "r²SCAN+SOC single point with band energies (76 atoms, 20 k-points, with a search for the band edges over many further k-points): 29 s on 16 vCPUs (Intel Xeon).", "Together these used 35 vCPU-minutes."]}}